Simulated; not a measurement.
{"formula": "AgZn3InS5", "space_group": "P1", "property": "elastic stiffness", "method": {"name": "r²SCAN, from the stresses under strains of about 1% with the atoms relaxed, at 0 K", "program": "dft", "known_error": "In our tests of r²SCAN on semiconductors and insulators without moments, the bulk modulus was typically 6% from the measured one (167 crystals), and the shear modulus 4%, mostly too high (57)."}, "notes": ["The constants are the independent ones, in Voigt's notation, with x along a and y in the plane of a and b.", "The first three moduli are a polycrystal's, as Hill's means of Reuss's and Voigt's bounds, and they give the sound speeds and the Debye temperature. The hydrostatic bulk modulus is a single crystal's, in the limit of zero pressure. The minimum conductivity is Cahill's estimate of what vibrations alone would carry in the same solid fully disordered, at high temperature, and isn't the crystal's.", "An elastically stable crystal can still have unstable vibrations.", "The remaining notes are on the crystal's structure and ground state.", "r²SCAN puts Cu's and Ag's filled d levels too high, so such a compound's gap is typically 0.6 to 1.1 eV too narrow, and can close."], "structure": {"cell": {"a": 6.433, "b": 6.788, "c": 10.397, "alpha": 70.84, "beta": 89.95, "gamma": 89.91}, "sites": [["Ag", "1a", 0, 0, 0], ["Ag", "1a", 0.498, 0.5224, 0.6046], ["Zn", "1a", 0.0013, 0.1942, 0.5921], ["Zn", "1a", 0.4951, 0.9396, 0.7926], ["Zn", "1a", 0.4966, 0.3366, 0.0077], ["Zn", "1a", 0.496, 0.1272, 0.4069], ["Zn", "1a", 0.9893, 0.3921, 0.2111], ["Zn", "1a", 0.9945, 0.8012, 0.4052], ["In", "1a", 0.4966, 0.7371, 0.1987], ["In", "1a", 0.9962, 0.603, 0.803], ["S", "1a", 0.3585, 0.8151, 0.3969], ["S", "1a", 0.3602, 0.1768, 0.5982], ["S", "1a", 0.3605, 0.3867, 0.2072], ["S", "1a", 0.3802, 0.6019, 0.8181], ["S", "1a", 0.3932, 0.0177, 0.9891], ["S", "1a", 0.8579, 0.9498, 0.785], ["S", "1a", 0.8591, 0.3456, 0.0143], ["S", "1a", 0.8622, 0.1266, 0.4004], ["S", "1a", 0.8807, 0.7168, 0.2165], ["S", "1a", 0.8926, 0.5239, 0.596]], "relaxed_in": "r²SCAN", "starting_structure": "a calculated one from the Materials Project"}, "values": {"bulk_modulus_GPa": 69.8, "shear_modulus_GPa": 25.7, "young_modulus_GPa": 68.7, "poisson_ratio": 0.34, "elastically_stable": true, "elastic_constants_GPa": {"C11": 125, "C12": 45.0, "C13": 46.0, "C22": 105, "C23": 55.2, "C33": 107, "C44": 24.5, "C55": 22.0, "C66": 21.5, "C14": 0.2, "C15": -0.3, "C16": 0.4, "C24": 0.0, "C25": 0.1, "C26": 0.1, "C34": -0.1, "C35": -0.1, "C36": 0.2, "C45": 0.0, "C46": 0.0, "C56": 0.0}, "density_g_per_cm3": 4.48, "hydrostatic_bulk_modulus_GPa": 69.7, "bulk_modulus_bounds_GPa": [69.7, 69.8], "shear_modulus_bounds_GPa": [25.1, 26.3], "universal_anisotropy_index": 0.23, "bulk_over_shear_modulus": 2.71, "young_moduli_along_x_y_z_GPa": [99.1, 71.8, 72.8], "linear_compressibilities_along_x_y_z_per_TPa": [4.38, 5.12, 4.84], "longitudinal_sound_speed_km_per_s": 4.82, "transverse_sound_speed_km_per_s": 2.39, "mean_sound_speed_km_per_s": 2.69, "debye_temperature_K": 288, "minimum_lattice_thermal_conductivity_W_per_m_K": 0.69}, "ground_state": {"method": "r²SCAN", "program": "dft", "energy_above_hull_meV_per_atom": 15, "magnetic_order": "none"}, "run_times": {"this_property": ["r²SCAN relaxation in a fixed cell for the elastic constants, 6 runs (20 atoms, 48 k-points): from 74 s to 7.8 min (both of those: 4 steps) on 4 vCPUs, summing to 17 min.", "r²SCAN relaxation in a fixed cell for the elastic constants, 4 runs (20 atoms, 48 k-points): from 23 s (4 steps) to 2.1 min (3 steps) on 16 vCPUs, summing to 3.4 min.", "r²SCAN relaxation in a fixed cell for the elastic constants, 3 runs (20 atoms, 48 k-points, 4 steps): 4 s each on one H100 GPU, summing to 13 s.", "Together these used 2.0 vCPU-hours and 13 s of an H100."]}}